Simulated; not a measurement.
{"material": "amorphous SiO₂/largely crystalline HfO₂ with an oxide layer of Gd, at 10.9×10¹⁴ cations/cm²", "family": "thinner and thicker dipole layers between amorphous silica and largely crystalline hafnia", "design": {"dopant": "Gd", "codopant": null, "share": 50, "cations": 12}, "added_cations_1e14_per_cm2": {"Gd": 10.88}, "method": "Learned potentials made this structure. NEP89 quenched the two films, and PET-MAD relaxed them, and then, with every mass set to 25 u, melted the middle of the stack at 5000 K, held it at 3200 K for 4.5 ps, cooled it to 1400 K in 9 ps and then to 100 K, and relaxed it. r²SCAN in VASP at 420 eV (PAW, Γ point, dipole correction) then relaxed it for up to 12 steps, towards 0.12 eV/Å. Atoms tagged 0 stayed where the potentials put them, and those tagged 2 moved as one body. A threshold shift is the vacuum step of a blank, which is the same stack with a layer of HfO₂, less this stack's. The learned potential is poor for open 4f shells, so it melted Y in place of Gd, and only the DFT relaxation tells the two apart. There Gd is trivalent, with its 4f electrons held in the core, so their levels are left out of the gap. Our DFT code has no PAW file of Eu, Gd or Yb with 4f in the core, so VASP calculated these cells. The undoped ones are our DFT code's. The blank's layer has as many cations as this one. What HSE06 adds to the blank is taken from a blank with eight. No cell was tested for whether bonds still join the silica to the hafnia.", "check_against_measurements": "At this dose the method failed its check. With La, Al and Y, mean shifts from the blank were 0.37 V off, where predicting no shift gives 0.29, though the three came out in the measured order. From the stack with no layer, which wasn't the check's zero, they were 0.20 V off. The measured values were interpolated or scaled from other doses, and the other elements and quantities are unchecked at this one. Measured with Gd alone, in other stacks: about −0.35 V from a cap of unknown dose, though +0.11 V without the gate's silicon overlayer (Caraveo-Frescas et al., Applied Physics Letters, 2012).", "limits": "There is no silicon channel, gate metal or fixed charge, and the layer was put at the interface by hand. The potentials have no explicit long-range electrostatics. PET-MAD's energies favour large dipoles more than r²SCAN's do, so it probably exaggerates differences between layers. The slab's free faces can set its gap. The melt's height is fixed by an assumed volume for each oxide, which the added thickness mostly repeats.", "note": "This is one small glass. Its step scatters from glass to glass by 0.6 to 1.2 V, depending on the layer, so only the mean of many is a prediction. A state's shares are of its weight inside VASP's PAW spheres, and another division would give other shares.", "zero_of_the_shifts": "The blank only adds HfO₂ to HfO₂, which should shift nothing, yet its vacuum step lies 0.41 ± 0.05 V from that of the stack with no layer, for an unknown cause. So the zero of these shifts is unsure by about that much, and those from the blank were mostly more negative than the measured ones.", "threshold_shift_of_all_cells_V": {"mean": -0.701, "standard_error": 0.078, "cells": 128, "mean_from_the_stack_with_no_layer": -0.291}, "r2SCAN": {"vacuum_step_hafnia_less_silica_eV": -1.359, "slab_gap_eV": 3.681, "highest_filled_state_shares": {"O": 0.89, "Si": 0.0, "Hf": 0.01, "Gd": 0.1}, "lowest_empty_state_shares": {"O": 0.12, "Si": 0.0, "Hf": 0.86, "Gd": 0.02}, "threshold_shift_V": -0.093, "largest_force_left_eV_per_angstrom": 0.196, "dopants": {"Gd": {"effective_coordination_number": 5.3, "oxygen_bond_angstrom": 2.293, "share_of_its_oxygens_on_Si": 0.53, "share_of_its_oxygens_on_Hf": 0.47}}, "Si_O_Si_bridges": 37, "oxygens_on_one_Si": 22, "O_O_bonds": 0}, "structure_from_the_learned_potentials": {"cell_angstrom": [10.5, 10.5, 31.0], "elements": "O Si O Si O O Si Si O Si O Si O O O O Si O O O O Si Si O O O Si O O O O O Si O O O O Si O O O O Si O O Si Si Si O O O Si O O Si O O O O O O Si Si O O O O O Si Si Si Si O O O O O Hf O Hf O Hf O O O O Hf O O O Hf O O O Hf Hf O O O O O Hf O O O Hf O O O O O Hf Hf Hf Hf Hf Hf O O Hf O O O O Hf Hf O Hf O O Hf O Hf O O O O Hf Hf Hf O O O O O Gd Gd Gd Gd O Gd O O O O O Gd O O Gd O O O O O Gd Gd O O Gd O Gd Gd O", "tags": "110001111000001110101000011001101010100010010100000011001001111111111100121211121111221212211211111221221222122112122122212212122222111122121211111111111111111111111111111111", "positions_angstrom": [[1.923, 9.789, 13.598], [7.538, 2.728, 11.463], [5.775, 4.204, 5.673], [0.482, 7.724, 6.317], [7.397, 4.171, 7.683], [2.695, 3.894, 10.125], [10.36, 1.689, 11.301], [0.115, 9.622, 18.616], [0.027, 6.086, 19.953], [7.151, 4.893, 6.236], [1.87, 5.605, 8.552], [2.647, 4.184, 8.562], [4.549, 8.046, 6.574], [10.038, 4.964, 7.548], [9.178, 2.786, 11.61], [6.99, 2.561, 9.831], [5.691, 7.31, 9.94], [0.224, 9.252, 5.772], [7.285, 7.722, 9.957], [6.677, 8.81, 7.687], [6.977, 1.355, 12.193], [1.114, 0.074, 6.225], [10.056, 5.0, 5.917], [2.691, 8.866, 8.478], [0.391, 0.531, 7.593], [9.383, 4.468, 18.04], [3.696, 2.383, 19.401], [0.072, 7.45, 7.892], [1.223, 1.496, 5.444], [10.21, 5.873, 10.086], [2.528, 9.261, 11.123], [8.544, 4.627, 5.412], [3.35, 9.504, 9.749], [0.797, 4.043, 5.436], [5.18, 5.986, 13.767], [3.434, 2.932, 5.728], [7.217, 10.184, 10.148], [5.918, 7.465, 7.206], [4.088, 4.281, 7.827], [10.306, 6.548, 5.434], [6.525, 8.267, 12.862], [8.363, 1.619, 7.778], [0.286, 5.98, 8.573], [8.92, 2.684, 21.157], [2.669, 10.062, 6.278], [0.337, 10.246, 13.717], [9.507, 0.617, 8.4], [7.537, 9.067, 9.033], [5.611, 6.534, 8.498], [2.092, 7.518, 6.265], [8.942, 9.605, 8.505], [4.738, 3.371, 6.631], [9.981, 1.139, 9.851], [8.874, 6.078, 12.618], [7.131, 2.637, 8.168], [1.788, 3.089, 7.69], [9.805, 9.038, 13.98], [5.706, 2.26, 7.401], [6.842, 6.506, 6.269], [4.398, 0.04, 12.58], [3.67, 0.518, 9.443], [2.77, 3.057, 11.496], [5.313, 7.258, 12.786], [5.217, 6.552, 11.265], [6.776, 3.904, 12.2], [4.833, 8.733, 9.948], [1.374, 2.174, 11.51], [3.8, 7.985, 13.021], [3.197, 9.486, 12.6], [10.008, 6.644, 11.545], [1.808, 2.898, 6.052], [3.081, 8.616, 6.912], [7.354, 0.826, 20.04], [2.015, 9.136, 25.584], [5.919, 6.865, 17.96], [5.515, 9.134, 25.579], [7.673, 5.972, 19.568], [0.088, 7.39, 21.373], [8.969, 0.085, 21.988], [3.766, 2.737, 25.146], [2.072, 6.422, 21.602], [3.746, 0.356, 21.297], [1.684, 6.117, 15.277], [6.838, 2.972, 14.878], [3.768, 4.206, 23.755], [7.267, 4.205, 23.764], [0.384, 4.771, 16.738], [2.024, 6.693, 25.528], [4.093, 1.68, 15.232], [0.265, 4.209, 23.767], [7.265, 2.732, 25.15], [8.672, 7.958, 21.517], [5.734, 0.218, 22.004], [9.015, 6.692, 25.535], [7.271, 6.392, 21.496], [9.223, 4.389, 20.059], [1.283, 9.744, 17.502], [7.121, 8.875, 19.392], [5.989, 8.036, 21.639], [2.019, 3.885, 25.575], [7.269, 1.48, 23.564], [1.987, 5.16, 19.911], [3.774, 6.734, 23.569], [0.258, 1.483, 23.569], [0.72, 3.658, 20.336], [5.518, 5.324, 24.052], [0.263, 9.455, 23.77], [7.268, 6.733, 23.573], [6.803, 3.944, 20.499], [3.764, 9.454, 23.763], [9.013, 3.884, 25.583], [6.986, 2.185, 21.386], [7.911, 0.042, 18.302], [3.767, 7.986, 25.156], [4.11, 7.27, 21.488], [0.265, 7.988, 25.163], [9.015, 5.324, 24.059], [6.004, 10.302, 17.576], [5.516, 1.44, 25.516], [7.265, 7.985, 25.16], [3.764, 1.48, 23.564], [1.94, 10.479, 22.016], [7.267, 9.452, 23.765], [5.517, 6.69, 25.529], [5.119, 8.647, 18.422], [0.264, 2.736, 25.154], [4.929, 1.857, 20.352], [5.516, 0.068, 24.046], [0.267, 6.735, 23.578], [9.013, 9.136, 25.588], [2.014, 0.072, 24.052], [5.513, 3.882, 25.576], [5.608, 5.147, 19.109], [3.718, 1.897, 17.88], [4.222, 2.377, 11.45], [2.5, 1.553, 20.154], [2.014, 1.444, 25.52], [9.014, 0.072, 24.053], [7.369, 9.553, 21.273], [2.018, 5.325, 24.053], [10.007, 0.528, 19.176], [9.011, 1.442, 25.526], [10.301, 6.829, 16.775], [3.966, 6.486, 19.695], [0.827, 2.82, 16.583], [5.401, 0.771, 10.586], [1.953, 7.538, 17.019], [5.156, 2.286, 13.451], [0.266, 1.408, 21.129], [3.769, 8.579, 17.069], [2.228, 1.171, 16.334], [8.011, 1.531, 17.01], [9.243, 9.045, 17.854], [9.666, 8.182, 11.23], [0.566, 8.71, 19.917], [5.768, 3.953, 17.688], [7.312, 5.081, 14.051], [0.858, 6.521, 12.494], [9.019, 5.424, 21.946], [8.245, 6.939, 17.547], [3.676, 3.985, 19.646], [0.325, 0.87, 14.87], [2.857, 3.861, 12.893], [9.629, 4.488, 15.106], [5.371, 5.644, 21.884], [5.742, 2.042, 16.706], [8.217, 9.357, 12.119], [7.936, 6.665, 15.433], [1.884, 5.529, 17.992], [9.258, 2.373, 15.502], [10.138, 0.441, 12.362], [9.959, 6.846, 14.515], [2.71, 5.91, 13.432], [4.02, 9.141, 20.285]]}, "structure_after_r2SCAN": {"cell_angstrom": [10.5, 10.5, 31.0], "elements": "O Si O Si O O Si Si O Si O Si O O O O Si O O O O Si Si O O O Si O O O O O Si O O O O Si O O O O Si O O Si Si Si O O O Si O O Si O O O O O O Si Si O O O O O Si Si Si Si O O O O O Hf O Hf O Hf O O O O Hf O O O Hf O O O Hf Hf O O O O O Hf O O O Hf O O O O O Hf Hf Hf Hf Hf Hf O O Hf O O O O Hf Hf O Hf O O Hf O Hf O O O O Hf Hf Hf O O O O O Gd Gd Gd Gd O Gd O O O O O Gd O O Gd O O O O O Gd Gd O O Gd O Gd Gd O", "tags": "110001111000001110101000011001101010100010010100000011001001111111111100121211121111221212211211111221221222122112122122212212122222111122121211111111111111111111111111111111", "positions_angstrom": [[1.934, 9.87, 13.62], [7.613, 2.805, 11.435], [5.775, 4.204, 5.673], [0.482, 7.724, 6.317], [7.397, 4.171, 7.683], [2.75, 3.948, 10.13], [10.414, 1.773, 11.254], [0.279, 10.141, 18.757], [0.28, 6.858, 19.987], [7.151, 4.893, 6.236], [1.87, 5.605, 8.552], [2.647, 4.184, 8.562], [4.549, 8.046, 6.574], [10.038, 4.964, 7.548], [9.255, 2.903, 11.522], [7.02, 2.602, 9.827], [5.681, 7.339, 9.932], [0.224, 9.252, 5.772], [7.278, 7.724, 9.949], [6.677, 8.81, 7.687], [7.104, 1.412, 12.182], [1.114, 0.074, 6.225], [10.056, 5.0, 5.917], [2.691, 8.866, 8.478], [0.391, 0.531, 7.593], [9.574, 5.211, 18.123], [3.822, 3.076, 19.372], [0.072, 7.45, 7.892], [1.223, 1.496, 5.444], [10.201, 5.94, 10.082], [2.55, 9.254, 11.15], [8.544, 4.627, 5.412], [3.328, 9.516, 9.753], [0.797, 4.043, 5.436], [5.227, 6.089, 13.774], [3.434, 2.932, 5.728], [7.211, 10.205, 10.125], [5.918, 7.465, 7.206], [4.088, 4.281, 7.827], [10.306, 6.548, 5.434], [6.563, 8.354, 12.843], [8.363, 1.619, 7.778], [0.286, 5.98, 8.573], [9.096, 3.546, 21.152], [2.669, 10.062, 6.278], [0.408, 10.495, 13.784], [9.507, 0.617, 8.4], [7.537, 9.067, 9.033], [5.611, 6.534, 8.498], [2.092, 7.518, 6.265], [8.942, 9.605, 8.505], [4.738, 3.371, 6.631], [9.978, 1.129, 9.86], [8.929, 6.169, 12.592], [7.131, 2.637, 8.168], [1.788, 3.089, 7.69], [9.803, 9.362, 14.087], [5.706, 2.26, 7.401], [6.842, 6.506, 6.269], [4.394, 0.134, 12.574], [3.589, 0.551, 9.485], [2.817, 3.111, 11.499], [5.332, 7.368, 12.794], [5.178, 6.642, 11.287], [6.851, 3.971, 12.19], [4.834, 8.776, 9.914], [1.446, 2.202, 11.417], [3.843, 8.101, 13.092], [3.204, 9.567, 12.617], [10.035, 6.748, 11.515], [1.808, 2.898, 6.052], [3.081, 8.616, 6.912], [7.562, 1.544, 20.059], [2.21, 10.076, 25.655], [6.09, 7.512, 18.058], [5.711, 10.074, 25.65], [7.837, 6.613, 19.715], [0.241, 8.078, 21.509], [9.069, 1.036, 22.08], [3.961, 3.677, 25.217], [2.262, 7.11, 21.75], [3.928, 1.111, 21.311], [1.832, 6.338, 15.283], [7.009, 3.241, 14.891], [3.964, 5.146, 23.826], [7.463, 5.145, 23.835], [0.61, 5.243, 16.766], [2.219, 7.633, 25.599], [4.295, 1.963, 15.327], [0.46, 5.149, 23.838], [7.46, 3.672, 25.221], [8.886, 8.87, 21.607], [5.904, 1.128, 22.079], [9.21, 7.632, 25.606], [7.465, 7.369, 21.544], [9.486, 5.223, 20.126], [1.392, 10.181, 17.582], [7.169, 9.558, 19.64], [6.11, 8.923, 21.861], [2.214, 4.825, 25.646], [7.465, 2.42, 23.635], [2.204, 5.928, 19.97], [3.969, 7.674, 23.64], [0.453, 2.423, 23.64], [0.947, 4.43, 20.383], [5.713, 6.263, 24.123], [0.458, 10.395, 23.841], [7.464, 7.673, 23.644], [6.745, 4.58, 20.568], [3.959, 10.394, 23.834], [9.209, 4.824, 25.654], [7.206, 2.927, 21.403], [8.096, 0.555, 18.424], [3.962, 8.925, 25.227], [4.278, 8.055, 21.573], [0.46, 8.928, 25.234], [9.211, 6.264, 24.13], [6.221, 10.828, 17.636], [5.712, 2.38, 25.587], [7.461, 8.925, 25.231], [3.96, 2.419, 23.635], [2.144, 11.375, 22.112], [7.463, 10.392, 23.836], [5.712, 7.63, 25.6], [5.273, 9.261, 18.519], [0.459, 3.676, 25.225], [5.068, 2.471, 20.233], [5.712, 1.008, 24.118], [0.463, 7.675, 23.649], [9.209, 10.076, 25.659], [2.209, 1.012, 24.123], [5.708, 4.822, 25.647], [5.752, 5.769, 19.199], [3.833, 2.638, 17.837], [4.298, 2.497, 11.479], [2.634, 2.236, 20.113], [2.209, 2.384, 25.591], [9.209, 1.012, 24.124], [7.506, 10.398, 21.43], [2.214, 6.265, 24.124], [10.18, 1.1, 19.197], [9.207, 2.381, 25.598], [10.493, 7.345, 16.674], [4.126, 7.204, 19.794], [0.959, 3.27, 16.663], [5.385, 0.838, 10.56], [2.161, 8.052, 16.877], [5.313, 2.408, 13.482], [0.441, 2.173, 21.127], [3.89, 9.301, 17.192], [2.41, 1.57, 16.467], [8.24, 1.995, 17.092], [9.386, 9.459, 18.121], [9.676, 8.298, 11.265], [0.798, 9.423, 20.145], [5.995, 4.6, 17.756], [7.396, 5.319, 14.031], [0.908, 6.64, 12.439], [9.244, 6.375, 21.997], [8.425, 7.323, 17.503], [3.831, 4.679, 19.671], [0.528, 1.173, 14.877], [2.801, 3.885, 12.914], [9.805, 4.877, 15.211], [5.615, 6.521, 21.955], [5.962, 2.573, 16.813], [8.241, 9.561, 12.154], [8.04, 6.964, 15.391], [2.05, 6.147, 18.022], [9.488, 2.741, 15.531], [10.214, 0.616, 12.4], [10.062, 7.128, 14.459], [2.75, 5.973, 13.389], [4.174, 9.858, 20.388]]}, "run_times": ["melt and quench of 2 cells with the learned potential PET-MAD, 64 runs (174 atoms): 2,160 to 6,438 s each on 4 vCPUs (AMD EPYC, Intel Xeon).", "r²SCAN relaxation in VASP, 128 runs (174 atoms): 1,332 to 7,507 s each on 16 vCPUs (AMD EPYC, Intel Xeon).", "HSE06 single point in VASP, 4 runs (174 atoms): 1,498 to 1,744 s each on 16 vCPUs (AMD EPYC)."]}